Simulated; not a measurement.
{"formula": "InSbS3", "space_group": "Pnma", "property": "point defect", "of": {"defect": "interstitial H"}, "method": {"name": "HSE06 supercell at one k-point, with the atoms relaxed from where r²SCAN+rVV10 left them after a search in PBEsol, and corrected for its size, with r²SCAN+rVV10's changes of energy in a larger supercell of 120 atoms", "program": "VASP 6.6.1, with our DFT code for the band gap and the permittivities, and pydefect 0.10.1 for the correction", "known_error": "Hydrogen's levels were 0.09 eV from measured ones on average in eight semiconductors; those tests had no larger supercell and no relaxation in the hybrid."}, "notes": ["Charges from +1 to −1 were calculated, in a supercell of 60 atoms whose images lie 10.1 Å apart. There, at one mean-value k-point, away from Γ, VASP relaxed 24 defect structures with PBEsol, and then, with r²SCAN+rVV10, the best at each charge that the defect held. A relaxation stops, often at its first step in the second functional, once it is predicted to gain under 4 meV more in the first or 8 meV in the second, and that gain is counted. One that runs out of steps may have up to 50 meV left. The size correction (after Kumagai and Oba) uses a static permittivity of 16 to 37 by axis.", "Only its likeliest places were calculated, so a lower one may have been missed. Only the nearest neighbours are listed, so longer bonds may be left out.", "The remaining notes are on the crystal's structure and ground state.", "The gap in r²SCAN+rVV10 is typically 20 to 30% too narrow, by our tests."], "caution": "The crystal's structure or ground state is in some doubt; see the notes after the results.", "values": {"host_band_gap_eV": 2.15, "stable_charges": [1, -1], "transition_levels": [{"charges": "+1/-1", "above_valence_band_eV": 1.91, "below_conduction_band_eV": 0.24}]}, "structure": {"cell": {"a": 9.325, "b": 3.824, "c": 13.277}, "sites": [["In", "4c", 0.1526, 0.25, 0.0438], ["Sb", "4c", 0.0268, 0.25, 0.6505], ["S", "4c", 0.001, 0.25, 0.8833], ["S", "4c", 0.1587, 0.25, 0.484], ["S", "4c", 0.3094, 0.25, 0.2082]], "relaxed_in": "r²SCAN+rVV10", "starting_structure": "a calculated one from the Materials Project"}, "ground_state": {"method": "r²SCAN+rVV10", "program": "our DFT code", "energy_above_hull_meV_per_atom": 0, "magnetic_order": "none"}, "notes_on_the_results": {"notes": ["VASP then relaxed the perfect cell and three of the defect's structures in HSE06, on the same lattice but without dispersion forces. The perfect cell's atoms moved by up to 0.05 Å, which gained 0.19 eV, and the defect's structures were given the same moves beforehand. The valence-band top is the perfect cell's highest level, moved by r²SCAN's step from its k-point to the true top. The gap of 2.15 eV is HSE06's by our DFT code on r²SCAN's structure, plus the 0.01 eV by which relaxing widened it at the cell's k-point. These values leave out spin–orbit coupling, which narrows the ground state's gap by 0.03 eV.", "With r²SCAN+rVV10, VASP also relaxed the states that are stable or nearly so in a larger supercell, of 120 atoms whose images lie 14.8 Å apart, and corrected them likewise. That changed their energies by −0.02 eV at +1, +0.02 eV at 0 and −0.04 eV at −1. HSE06 wasn't run in that cell, and its energies at those charges are given the same changes.", "As the Fermi level rises through the gap, the defect's charge goes from +1 to −1. (+1/−1) lies 1.91 eV above the valence-band top and 0.24 eV below the conduction-band bottom. It takes more than one electron at once (negative U), and there the charge 0 lies 0.17 eV higher.", "Counting from the valence-band top, the study from r²SCAN+rVV10's energies, in HSE06's gap of 2.14 eV on r²SCAN's structure, has (+1/−1) at 1.83 eV.", "At a charge of +1, it has 1 S at 1.36 Å, and one Sb atom has moved 0.7 Å away from it. At a charge of −1, it has 1 Sb at 1.74 Å.", "The defect's own relaxation in HSE06 gained 0.03 eV at +1, 0.01 eV at 0 and 0.06 eV at −1.", "From H₂ gas at 1000 K and 1 bar, whatever else that would form, H⁺ costs −0.36 eV with the Fermi level at the valence-band top.", "The following capture's numbers are only for information, and aren't settled, since one of its two states isn't counted as stable. At a charge of −1 the defect can capture a hole from the valence-band top, which frees 1.74 eV. The atoms then rearrange, by 10.5 amu^½ Å in mass-weighted distance, and give 1.50 eV to phonons, so the emission peaks at 0.24 eV. Of that relaxation, 0.11 eV is the correction for the cell's size, mostly for the ions' polarisation beyond it. The motion and its forces are only those within the cell. An atom moves by 1.5 Å or more, so that distance is too long if a like site lies nearer. By the forces that set off that motion, the phonons' mean energy is 15 meV, and so the Huang–Rhys factor is 99. That makes the band 0.35 eV wide at half its height in the cold, and 0.66 eV at 300 K. The two states' parabolas cross 0.01 eV up, which is the classical barrier to capture without light. Any error in HSE06's gap passes into these energies. This capture is at the level (0/−1), 1.74 eV above the valence-band top and 0.41 eV below the conduction-band bottom. That isn't among the levels above, since the state at a charge of 0 misses being stable by 0.17 eV where it comes nearest. In that state, with one unpaired electron and 57% of the atoms' spin on one Sb, it has 1 S at 1.36 Å.", "The remaining notes are on the crystal's structure and ground state.", "Learned potentials relaxed some other structures of this formula and put them higher, and DFT didn't calculate them, so one may still be lower."]}, "run_times": {"this_property": ["Our DFT code, r²SCAN single point, 2 runs (20 atoms): 11 s (20 k-points) and 27 s (84 k-points) on 4 vCPUs (AMD EPYC).", "Our DFT code, r²SCAN single point with band energies, 2 runs (20 atoms, 20 k-points): 8 s (bands at 24 k-points) and 14 s (bands at 67 k-points) on 16 vCPUs (AMD EPYC).", "Our DFT code, r²SCAN single point with band energies (20 atoms, 48 k-points, bands at 4 k-points): 20 s on 4 vCPUs (AMD EPYC).", "Our DFT code, HSE06 single point with band energies (20 atoms, 24 k-points, bands at 7 k-points): 4.7 min on 16 vCPUs (AMD EPYC).", "Our DFT code, r²SCAN DFPT Γ-point phonons, permittivity and Born charges with their ground state (20 atoms, 36 k-points, further k-points of its own for the field's response): 95 s on 16 vCPUs (AMD EPYC).", "pydefect, finite-size charge corrections, 28 runs: 2 to 3 s each on 4 vCPUs, summing to 79 s.", "Its runs, timed or not, include those on the perfect crystal, and the semilocal search for the defect's structures."]}}